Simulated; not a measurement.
{"material": "amorphous SiO₂/largely crystalline HfO₂ with an oxide layer of 75% B and 25% Ce", "family": "dipole layers between amorphous silica and largely crystalline hafnia", "design": {"dopant": "B", "codopant": "Ce", "share": 25}, "added_cations_1e14_per_cm2": {"B": 5.44, "Ce": 1.81}, "method": "Learned potentials made this structure. NEP89 quenched the two films, and PET-MAD relaxed them, and then, with every mass set to 25 u, melted the middle of the stack at 5000 K, held it at 3200 K for 4.5 ps, cooled it to 1400 K in 9 ps and then to 100 K, and relaxed it. r²SCAN at 500 eV (PAW, Γ point, dipole correction) then relaxed it for up to 12 steps, towards 0.12 eV/Å. Atoms tagged 0 stayed where the potentials put them, and those tagged 2 moved as one body. The undoped stacks' and crystalline oxides' values were calculated beforehand in the DFT code, with the same PAW files. A threshold shift is the vacuum step of a blank, which is the same stack with a layer of HfO₂, less this stack's.", "check_against_measurements": "This method missed its check: for six elements, differences between mean shifts were 0.32 V off, where 0.25 was allowed and predicting no change gives 0.44. That supports a large change's direction, and not its size. The other quantities are unchecked. No measured shift was compared for B. No measured shift was compared for Ce.", "limits": "There is no silicon channel, gate metal or fixed charge, and the layer was put at the interface by hand. The potentials have no explicit long-range electrostatics. PET-MAD's energies favour large dipoles more than r²SCAN's do, so it probably exaggerates differences between layers. The slab's free faces can set its gap. The melt's height is fixed by an assumed volume for each oxide, which the added thickness mostly repeats.", "note": "This is one small glass. Its step scatters from glass to glass by 0.6 to 1.2 V, depending on the layer, so only the mean of many is a prediction. A state's shares are as the DFT code divides it among the atoms, and another division would give other shares.", "zero_of_the_shifts": "The blank only adds HfO₂ to HfO₂, which should shift nothing, yet its vacuum step lies 0.26 ± 0.05 V from that of the stack with no layer, for an unknown cause. So the zero of these shifts is unsure by about that much, and those from the blank were mostly more negative than the measured ones.", "threshold_shift_of_all_cells_V": {"mean": -0.508, "standard_error": 0.073, "cells": 122, "mean_from_the_stack_with_no_layer": -0.241}, "r2SCAN": {"vacuum_step_hafnia_less_silica_eV": -1.773, "slab_gap_eV": 1.786, "highest_filled_state_shares": {"Si": 0.02, "O": 0.92, "Hf": 0.0, "Ce": 0.04, "B": 0.02}, "lowest_empty_state_shares": {"Si": 0.0, "O": 0.04, "Hf": 0.0, "Ce": 0.96, "B": 0.0}, "threshold_shift_V": 0.506, "largest_force_left_eV_per_angstrom": 0.098, "dopants": {"B": {"effective_coordination_number": 2.98, "oxygen_bond_angstrom": 1.371, "share_of_its_oxygens_on_Si": 0.33, "share_of_its_oxygens_on_Hf": 0.61}, "Ce": {"effective_coordination_number": 4.47, "oxygen_bond_angstrom": 2.212, "share_of_its_oxygens_on_Si": 0.17, "share_of_its_oxygens_on_Hf": 0.75}}, "Si_O_Si_bridges": 42, "oxygens_on_one_Si": 12, "O_O_bonds": 0}, "structure_from_the_learned_potentials": {"cell_angstrom": [10.5, 10.5, 29.0], "elements": "Si O Si O O O O O O Si O O Si O O O Si O O O Si O O O Si O O O O O Si O Si Si Si Si Si Si O O O O O Si Si O O O Si O O Si O Si Si O O Si O Si O O O O Si O O O O O Si O O O O Hf O O O O Hf O O Hf O Hf Hf O O O O O Hf O Hf O Hf O Hf Hf Hf O Hf O Hf O Hf O Hf O O Hf O O Hf O Hf O O O O O O Hf Hf Hf Hf O O O O Hf O O O O O O O O O Hf O O Ce O O B B O B B B O O O O O O O O O Ce O B", "tags": "110101100111101110000000111110101111000111001001001010011001101110010001122221121222121211112112111212122211222112112211121112211222222211112212111111111111111111111", "positions_angstrom": [[8.167, 3.507, 11.752], [8.053, 2.856, 13.239], [9.562, 9.841, 6.563], [0.002, 8.237, 12.136], [8.583, 8.67, 5.954], [9.672, 3.882, 11.43], [1.229, 2.306, 12.069], [3.155, 3.699, 8.118], [9.185, 4.072, 5.858], [2.986, 4.984, 11.302], [2.457, 0.595, 10.006], [0.231, 0.105, 11.209], [7.769, 8.491, 9.714], [2.905, 9.26, 7.85], [4.24, 9.238, 10.066], [5.539, 3.294, 9.917], [2.777, 9.575, 9.448], [1.441, 1.63, 7.553], [7.373, 2.01, 6.037], [2.531, 6.176, 7.568], [7.741, 3.559, 6.489], [5.068, 5.57, 7.847], [2.299, 7.861, 5.627], [6.284, 1.317, 8.309], [1.643, 0.869, 11.416], [0.957, 2.776, 9.688], [9.355, 8.843, 9.778], [3.558, 3.467, 11.435], [7.603, 6.409, 20.033], [8.574, 0.166, 7.579], [3.611, 7.543, 15.092], [7.752, 3.458, 8.144], [5.434, 9.999, 10.865], [6.838, 2.61, 9.21], [4.966, 2.669, 11.335], [6.643, 3.092, 14.042], [7.122, 0.737, 7.052], [2.515, 6.272, 5.95], [0.587, 4.054, 7.573], [5.069, 1.063, 11.098], [5.579, 2.966, 12.801], [3.624, 5.665, 9.978], [2.121, 0.061, 5.649], [1.067, 1.28, 5.984], [7.352, 6.497, 12.166], [4.037, 5.784, 5.473], [10.129, 0.573, 5.65], [1.54, 8.664, 10.01], [3.575, 5.255, 8.402], [0.416, 9.106, 7.074], [5.885, 6.92, 12.793], [7.108, 8.424, 6.653], [7.344, 4.918, 11.76], [5.492, 5.781, 6.287], [1.964, 9.177, 6.524], [6.843, 9.779, 10.082], [5.67, 9.258, 12.279], [1.657, 3.068, 8.29], [7.347, 8.009, 8.213], [0.653, 3.474, 11.102], [7.529, 7.302, 10.773], [6.373, 9.893, 6.494], [3.017, 5.817, 12.704], [1.416, 4.873, 11.009], [0.132, 9.049, 10.749], [0.985, 2.749, 5.275], [1.237, 5.369, 5.402], [7.743, 2.442, 10.57], [6.233, 7.219, 6.021], [6.572, 4.59, 5.961], [0.334, 4.105, 5.972], [4.357, 8.349, 13.924], [7.607, 1.391, 20.179], [2.38, 8.038, 21.904], [0.617, 3.105, 23.719], [4.129, 6.925, 22.191], [5.875, 5.518, 21.705], [9.787, 6.119, 17.785], [8.092, 9.841, 15.547], [7.633, 0.298, 23.656], [3.792, 7.981, 18.329], [4.125, 3.109, 23.718], [0.624, 0.296, 23.662], [4.123, 1.674, 22.193], [6.602, 4.547, 14.749], [0.629, 6.922, 22.198], [9.414, 5.459, 19.609], [7.621, 3.108, 23.715], [0.915, 1.465, 16.431], [4.363, 9.52, 19.476], [3.186, 0.731, 17.57], [6.815, 7.818, 15.618], [9.371, 4.257, 23.292], [9.358, 0.937, 17.816], [5.812, 5.675, 19.427], [2.367, 0.261, 21.708], [9.137, 0.058, 19.564], [0.63, 5.848, 13.447], [5.894, 0.482, 19.529], [2.371, 4.257, 23.293], [2.228, 5.216, 19.552], [5.873, 2.789, 21.898], [0.421, 7.724, 18.118], [4.122, 5.548, 23.659], [0.619, 1.671, 22.19], [4.135, 8.357, 23.719], [6.21, 5.996, 16.03], [0.517, 4.129, 19.683], [5.874, 4.258, 23.287], [7.629, 8.357, 23.717], [5.88, 8.041, 21.896], [1.759, 10.146, 16.325], [8.535, 3.765, 18.908], [9.372, 5.517, 21.712], [2.607, 0.352, 19.521], [4.078, 6.687, 20.05], [9.382, 9.51, 23.288], [9.382, 8.039, 21.904], [0.667, 6.642, 20.083], [0.69, 1.159, 19.796], [5.502, 6.955, 17.923], [0.634, 8.354, 23.725], [5.924, 1.562, 17.825], [4.616, 1.334, 16.212], [7.598, 0.886, 16.776], [7.624, 1.673, 22.186], [5.882, 9.507, 23.288], [1.936, 9.217, 18.456], [4.194, 3.246, 16.652], [5.876, 0.265, 21.705], [7.62, 5.55, 23.664], [7.629, 6.924, 22.192], [4.126, 0.298, 23.661], [2.37, 2.785, 21.907], [9.378, 0.264, 21.701], [2.365, 5.513, 21.709], [9.746, 8.768, 19.263], [2.26, 3.756, 17.962], [4.248, 4.367, 18.861], [2.28, 6.607, 18.099], [0.623, 5.546, 23.669], [2.38, 9.507, 23.293], [7.374, 10.027, 18.519], [9.371, 2.792, 21.899], [10.208, 7.74, 14.096], [3.225, 0.562, 14.883], [3.359, 8.554, 16.346], [3.627, 3.735, 17.758], [1.931, 6.153, 13.499], [1.393, 9.799, 14.321], [7.816, 3.798, 17.73], [2.441, 0.039, 13.853], [5.313, 8.146, 12.973], [0.335, 8.642, 16.344], [8.245, 2.974, 16.744], [5.868, 10.022, 16.185], [4.338, 6.208, 15.588], [6.804, 4.764, 17.67], [2.664, 0.263, 12.54], [8.426, 6.877, 13.324], [4.124, 1.554, 20.092], [6.333, 1.9, 15.121], [0.158, 2.718, 17.837], [2.156, 7.099, 14.517], [6.896, 9.18, 15.743]]}, "structure_after_r2SCAN": {"cell_angstrom": [10.5, 10.5, 29.0], "elements": "Si O Si O O O O O O Si O O Si O O O Si O O O Si O O O Si O O O O O Si O Si Si Si Si Si Si O O O O O Si Si O O O Si O O Si O Si Si O O Si O Si O O O O Si O O O O O Si O O O O Hf O O O O Hf O O Hf O Hf Hf O O O O O Hf O Hf O Hf O Hf Hf Hf O Hf O Hf O Hf O Hf O O Hf O O Hf O Hf O O O O O O Hf Hf Hf Hf O O O O Hf O O O O O O O O O Hf O O Ce O O B B O B B B O O O O O O O O O Ce O B", "tags": "110101100111101110000000111110101111000111001001001010011001101110010001122221121222121211112112111212122211222112112211121112211222222211112212111111111111111111111", "positions_angstrom": [[8.237, 3.245, 11.734], [8.063, 2.425, 13.13], [9.562, 9.841, 6.563], [0.064, 7.95, 12.074], [8.583, 8.67, 5.954], [9.744, 3.688, 11.554], [1.294, 2.12, 12.062], [3.155, 3.699, 8.118], [9.185, 4.072, 5.858], [3.035, 4.8, 11.281], [2.464, 0.454, 10.056], [0.239, -0.111, 11.272], [7.801, 8.336, 9.727], [2.905, 9.26, 7.85], [4.258, 9.079, 10.038], [5.635, 3.176, 10.012], [2.794, 9.461, 9.452], [1.441, 1.63, 7.553], [7.373, 2.01, 6.037], [2.531, 6.176, 7.568], [7.741, 3.559, 6.489], [5.068, 5.57, 7.847], [2.299, 7.861, 5.627], [6.284, 1.317, 8.309], [1.649, 0.656, 11.465], [0.951, 2.687, 9.668], [9.381, 8.695, 9.781], [3.59, 3.28, 11.381], [7.697, 5.636, 20.011], [8.574, 0.166, 7.579], [3.74, 6.968, 15.078], [7.752, 3.458, 8.144], [5.432, 9.798, 10.902], [6.9, 2.555, 9.209], [4.99, 2.469, 11.347], [6.698, 2.598, 14.011], [7.122, 0.737, 7.052], [2.515, 6.272, 5.95], [0.587, 4.054, 7.573], [5.081, 0.867, 11.097], [5.546, 2.682, 12.853], [3.645, 5.579, 9.999], [2.121, 0.061, 5.649], [1.067, 1.28, 5.984], [7.375, 6.231, 12.048], [4.037, 5.784, 5.473], [10.129, 0.573, 5.65], [1.572, 8.518, 9.984], [3.575, 5.255, 8.402], [0.416, 9.106, 7.074], [5.894, 6.65, 12.611], [7.108, 8.424, 6.653], [7.381, 4.634, 11.747], [5.492, 5.781, 6.287], [1.964, 9.177, 6.524], [6.884, 9.59, 10.214], [5.538, 9.028, 12.32], [1.657, 3.068, 8.29], [7.347, 8.009, 8.213], [0.706, 3.307, 11.12], [7.589, 7.034, 10.658], [6.373, 9.893, 6.494], [3.067, 5.522, 12.738], [1.464, 4.712, 11.001], [0.166, 8.848, 10.746], [0.985, 2.749, 5.275], [1.237, 5.369, 5.402], [7.886, 2.263, 10.473], [6.233, 7.219, 6.021], [6.572, 4.59, 5.961], [0.334, 4.105, 5.972], [4.366, 7.877, 13.921], [7.71, 0.61, 20.143], [2.482, 7.214, 21.871], [0.719, 2.28, 23.686], [4.231, 6.1, 22.158], [5.976, 4.693, 21.672], [9.872, 5.393, 17.752], [8.262, 9.218, 15.422], [7.735, -0.527, 23.623], [3.875, 7.237, 18.337], [4.227, 2.284, 23.685], [0.725, -0.529, 23.629], [4.224, 0.849, 22.16], [6.787, 4.005, 14.797], [0.731, 6.097, 22.165], [9.509, 4.726, 19.579], [7.723, 2.283, 23.682], [1.033, 0.77, 16.431], [4.474, 8.777, 19.445], [3.319, 0.039, 17.558], [6.996, 7.194, 15.615], [9.473, 3.433, 23.259], [9.466, 0.238, 17.782], [5.908, 4.907, 19.407], [2.469, -0.563, 21.674], [9.255, -0.685, 19.514], [0.664, 5.507, 13.424], [6.008, -0.27, 19.464], [2.473, 3.432, 23.26], [2.331, 4.472, 19.517], [5.975, 1.964, 21.864], [0.518, 6.997, 18.066], [4.223, 4.724, 23.626], [0.721, 0.846, 22.157], [4.237, 7.532, 23.686], [6.347, 5.408, 16.072], [0.606, 3.377, 19.64], [5.976, 3.434, 23.254], [7.73, 7.533, 23.684], [5.981, 7.217, 21.863], [1.907, 9.466, 16.329], [8.642, 3.028, 18.874], [9.474, 4.693, 21.679], [2.715, -0.38, 19.49], [4.158, 5.909, 20.024], [9.484, 8.685, 23.255], [9.484, 7.214, 21.871], [0.766, 5.88, 20.044], [0.783, 0.398, 19.762], [5.602, 6.229, 17.932], [0.736, 7.53, 23.692], [6.055, 0.864, 17.776], [4.751, 0.684, 16.161], [7.736, 0.228, 16.722], [7.726, 0.849, 22.153], [5.984, 8.682, 23.255], [2.044, 8.479, 18.456], [4.295, 2.581, 16.593], [5.978, -0.56, 21.672], [7.722, 4.725, 23.632], [7.731, 6.1, 22.159], [4.227, -0.527, 23.628], [2.472, 1.961, 21.874], [9.479, -0.56, 21.668], [2.467, 4.688, 21.676], [9.832, 8.013, 19.218], [2.364, 3.031, 17.938], [4.355, 3.613, 18.836], [2.367, 5.868, 18.061], [0.725, 4.722, 23.636], [2.482, 8.682, 23.26], [7.486, 9.305, 18.43], [9.473, 1.967, 21.866], [10.22, 7.41, 14.038], [3.322, -0.054, 14.884], [3.542, 7.926, 16.387], [3.728, 3.017, 17.72], [1.97, 5.772, 13.547], [1.457, 9.257, 14.302], [7.926, 3.096, 17.695], [2.473, -0.442, 13.852], [5.284, 7.831, 12.913], [0.443, 8.01, 16.349], [8.366, 2.29, 16.693], [6.041, 9.41, 16.059], [4.521, 5.636, 15.486], [6.909, 4.048, 17.659], [2.625, -0.018, 12.585], [8.431, 6.623, 13.211], [4.244, 0.794, 20.061], [6.411, 1.34, 15.025], [0.246, 2.035, 17.796], [2.225, 6.561, 14.664], [7.067, 8.555, 15.65]]}, "run_times": ["melt and quench of 2 cells with the learned potential PET-MAD, 64 runs (165 atoms): 2,127 to 4,550 s each on 4 vCPUs (AMD EPYC, Intel Xeon).", "r²SCAN relaxation, 126 runs (165 atoms): 375 to 9,217 s each on 16 vCPUs (AMD EPYC, Intel Xeon).", "HSE06 single point, 3 runs (165 atoms): 893 to 955 s each on 16 vCPUs (Intel Xeon).", "r²SCAN relaxation, with no result as it passed its time limit: 21,604 s on 16 vCPUs (Intel Xeon)."]}